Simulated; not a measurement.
{"material": "amorphous SiO₂", "defect": "As in place of O", "method": "These results are calculated by density functional theory, in the hybrid HSE06 unless a key names another functional. The film is modelled by 6 periodic cells, with no surface, which were chosen from 12 for a low energy, a wide gap and few dangling bonds. First the learned potential PET-MAD-S 1.6 quenched them from the melt at about 80 K/ps, with springs to keep hot anions from pairing. r²SCAN then aged each by keeping whichever of over 100 local disturbances lowered it, and r²SCAN+rVV10 relaxed it to zero stress. Plain r²SCAN then relaxed its atoms once more. Each site is a random O atom of a cell. The film only relaxes about the defect, and isn't melted or annealed with it, so an impurity that was there during growth may be bonded otherwise. Our plane-wave PAW DFT code relaxed each charge at fixed volume and spin, first in r²SCAN (500 eV) from distorted starts and from the neighbouring charges' structures, and then in HSE06 (450 eV) from the best of those, at the k-point (¼, ¼, ¼), with Γ too for the band edges. Spin–orbit coupling and zero-point motion are left out. Charged cells have Kumagai and Oba's correction, and vertical levels that of Gake et al., both in our own code, with the film's dielectric constants from perturbation theory in r²SCAN, at Γ in one to three of its cells.", "known_error": "In our tests, mostly on vacancies, H and main-group guests in oxides and nitrides, a site's thermodynamic level in HSE06 moved by 0.05 eV in VASP at the same structures (root mean square), by 0.2 in a cell four times as large, and by 0.2 with 60% more starts, which moved a mean of six sites by 0.1. Most hardly moved, and a few by 1 eV or more. Those starts moved HSE06's vertical levels by 0.4 eV, and formation energies in both HSE06 and r²SCAN by 0.2, apart from two sites in Si₃N₄. Where we compared them, HSE06's gaps of such cells lay from about 1.5 eV under measured ones (SiO₂ and AlN) to about 1 over (Nb₂O₅), so whether a level near an edge is in a real film's gap isn't settled.", "check_against_measurements": "In HSE06, eleven vertical levels in amorphous oxides were 0.9 eV from measured absorption, photoemission and detrapping energies (root mean square), which misses our bar of 0.6, though an absorption also has the attraction that these leave out. The error in a change was 1.2 eV, against 2.1 for predicting none. HSE06's thermodynamic levels in two silicate glasses failed against redox potentials in melts: under 80% of pairs were in order, and changes were worse than predicting none. A melt compensates each charge and these cells don't, and the errors follow the defect's charge, by about 1 eV for each unit.", "warnings": ["Some of these results are doubtful; see the notes after them."], "definitions": "A level is the Fermi level at which two relaxed charges are equal in energy, whatever barrier lies between them. A vertical level keeps the atoms of its first charge, and has no attraction between electron and hole. Each method's edges are its own highest filled and lowest empty levels of the same cell with nothing added. They can be tail states, and they and the film's own traps can lie on the miscoordinated atoms that a fast quench leaves. U is the level at which a charge gains an electron less that at which it loses one. It is given only at sites where every carrier is on or beside the defect, so its mean needn't be the difference of the mean levels. A carrier counts as spread if under about half of it lies in a sphere of 15 atoms' volume. So small a cell can't hold a shallow, hydrogen-like state. A state with no unpaired electron is spin-restricted. Each method has its own state of each charge, which is the lowest that it found, except that one with a spread carrier has to be 0.7 eV lower to count, and one with a carrier trapped elsewhere 0.5 eV. Charges that weren't tried can be lower, as the film itself can trap further carriers. A bond is any contact within 0.45 Å of the covalent radii's sum that no third atom bridges at over 80°. Formation energies have the Fermi level at the method's own valence edge, and exchange atoms with black As and O₂ molecules. They leave out what the glass itself gained, where undoing the defect shows a gain.", "charges_tried": ["+1", "0", "−1"], "sites": 6, "levels": [{"charges": "+1/0", "above_valence_edge_in_hse06_ev": {"mean": 2.72, "standard_deviation": 0.44, "sites": 6}, "below_conduction_edge_in_hse06_ev": {"mean": 4.78, "standard_deviation": 0.43, "sites": 6}, "above_valence_edge_by_site_in_hse06_ev": [3.05, 2.83, 2.1, 2.27, 2.83, 3.22], "above_valence_edge_in_r2scan_ev": {"mean": 1.77, "standard_deviation": 0.44, "sites": 6}}, {"charges": "0/−1", "above_valence_edge_in_hse06_ev": {"mean": 5.08, "standard_deviation": 0.1, "sites": 6}, "below_conduction_edge_in_hse06_ev": {"mean": 2.42, "standard_deviation": 0.1, "sites": 6}, "above_valence_edge_by_site_in_hse06_ev": [5.11, 5.02, 5.24, 5.12, 4.93, 5.04], "above_valence_edge_in_r2scan_ev": {"mean": 4.18, "standard_deviation": 0.09, "sites": 6}}], "vertical_levels": [{"from_charge": "+1", "to_charge": "0", "above_valence_edge_in_hse06_ev": {"mean": 4.85, "standard_deviation": 0.75, "sites": 6}, "below_conduction_edge_in_hse06_ev": {"mean": 2.64, "standard_deviation": 0.74, "sites": 6}, "above_valence_edge_by_site_in_hse06_ev": [5.23, 5.09, 3.41, 4.73, 5.24, 5.42]}, {"from_charge": "0", "to_charge": "+1", "above_valence_edge_in_hse06_ev": {"mean": 1.25, "standard_deviation": 0.13, "sites": 6}, "below_conduction_edge_in_hse06_ev": {"mean": 6.24, "standard_deviation": 0.11, "sites": 6}, "above_valence_edge_by_site_in_hse06_ev": [1.47, 1.25, 1.15, 1.09, 1.32, 1.21]}, {"from_charge": "0", "to_charge": "−1", "above_valence_edge_in_hse06_ev": {"mean": 6.05, "standard_deviation": 0.07, "sites": 6}, "below_conduction_edge_in_hse06_ev": {"mean": 1.44, "standard_deviation": 0.05, "sites": 6}, "above_valence_edge_by_site_in_hse06_ev": [6.14, 6.02, 6.14, 6.02, 6.0, 6.01]}, {"from_charge": "−1", "to_charge": "0", "above_valence_edge_in_hse06_ev": {"mean": 4.07, "standard_deviation": 0.23, "sites": 6}, "below_conduction_edge_in_hse06_ev": {"mean": 3.42, "standard_deviation": 0.22, "sites": 6}, "above_valence_edge_by_site_in_hse06_ev": [4.12, 4.06, 4.33, 4.21, 3.64, 4.07]}], "u_by_charge_in_hse06_ev": {"0": {"mean": 2.36, "standard_deviation": 0.51, "sites": 6}}, "states_in_hse06": [{"charge": "+1", "sites_by_where_its_carriers_lie": {"on or beside the defect": 6}, "sites_where_it_is_the_lowest_of_the_charges_tried_somewhere_in_the_gap": 6, "sites_by_unpaired_electrons": {"0": 5, "2": 1}, "sites_by_element_with_most_spin": {"As": 1}, "sites_with_a_new_bond_between_anions": {"As–O": 3}, "spin_on_the_added_As_where_the_state_has_unpaired_electrons": {"mean": 1.61, "sites": 1}, "bonds_of_the_added_As": {"Si": {"mean_number": 1.8, "mean_length_angstrom": 2.36}, "O": {"mean_number": 0.7, "mean_length_angstrom": 2.1}}, "formation_energy_in_r2scan_ev": {"mean": 4.78, "standard_deviation": 0.57, "sites": 6}}, {"charge": "0", "sites_by_where_its_carriers_lie": {"on or beside the defect": 6}, "sites_where_it_is_the_lowest_of_the_charges_tried_somewhere_in_the_gap": 6, "sites_by_unpaired_electrons": {"1": 6}, "sites_by_element_with_most_spin": {"As": 6}, "spin_on_the_added_As_where_the_state_has_unpaired_electrons": {"mean": 0.79, "standard_deviation": 0.03, "sites": 6}, "bonds_of_the_added_As": {"Si": {"mean_number": 2.0, "mean_length_angstrom": 2.3}}, "formation_energy_in_r2scan_ev": {"mean": 6.55, "standard_deviation": 0.63, "sites": 6}}, {"charge": "−1", "sites_where_it_is_the_lowest_of_the_charges_tried_somewhere_in_the_gap": 6, "sites_by_unpaired_electrons": {"0": 6}, "bonds_of_the_added_As": {"Si": {"mean_number": 2.2, "mean_length_angstrom": 2.27}}, "formation_energy_in_r2scan_ev": {"mean": 10.74, "standard_deviation": 0.57, "sites": 6}}], "film": {"cells": 6, "atoms_in_a_cell": {"O": 72, "Si": 36}, "atoms_of_all_its_cells_by_number_of_bonds_in_r2scan": {"O": {"2": 432}, "Si": {"4": 216}}, "density_in_r2scan_rvv10_g_per_cm3": 2.26, "static_dielectric_constant_in_r2scan": 3.8, "electronic_dielectric_constant_in_r2scan": 2.14, "gap_in_hse06_ev": 7.49, "gap_in_r2scan_ev": 6.37, "cells_found_to_trap_one_hole_stably_with_nothing_added_in_hse06": "2 of 6", "cells_found_to_trap_one_electron_stably_with_nothing_added_in_hse06": "1 of 6"}, "notes_on_the_results": {"warnings": ["HSE06 often shares a hole between two O in silica, as at five of our six sites of Al there, where spin resonance finds it on one."]}, "run_times": ["a batch of r²SCAN relaxations in our DFT code, 68 runs (108 atoms): 15 to 724 s each on 16 vCPUs (AMD EPYC, Intel Xeon).", "a batch of r²SCAN single points in our DFT code, 6 runs (108 atoms): 9 to 12 s each on 16 vCPUs (AMD EPYC).", "a batch of HSE06 relaxations in our DFT code, 32 runs (2 to 108 atoms): 22 to 388 s each on 16 vCPUs (AMD EPYC, Intel Xeon).", "a batch of HSE06 single points in our DFT code, 12 runs (108 atoms): 28 to 620 s each on 16 vCPUs (AMD EPYC)."]}